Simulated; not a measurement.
{"material": "amorphous SiO₂/largely crystalline HfO₂ with an oxide layer of Cs", "family": "dipole layers between amorphous silica and largely crystalline hafnia", "design": {"dopant": "Cs", "codopant": null, "share": 50}, "added_cations_1e14_per_cm2": {"Cs": 7.26}, "method": "Learned potentials made this structure. NEP89 quenched the two films, and PET-MAD relaxed them, and then, with every mass set to 25 u, melted the middle of the stack at 5000 K, held it at 3200 K for 4.5 ps, cooled it to 1400 K in 9 ps and then to 100 K, and relaxed it. r²SCAN at 500 eV (PAW, Γ point, dipole correction) then relaxed it for up to 12 steps, towards 0.12 eV/Å. Atoms tagged 0 stayed where the potentials put them, and those tagged 2 moved as one body. The undoped stacks' and crystalline oxides' values were calculated beforehand in the DFT code, with the same PAW files. A threshold shift is the vacuum step of a blank, which is the same stack with a layer of HfO₂, less this stack's.", "check_against_measurements": "This method missed its check: for six elements, differences between mean shifts were 0.32 V off, where 0.25 was allowed and predicting no change gives 0.44. That supports a large change's direction, and not its size. The other quantities are unchecked. No measured shift was compared for Cs.", "limits": "There is no silicon channel, gate metal or fixed charge, and the layer was put at the interface by hand. The potentials have no explicit long-range electrostatics. PET-MAD's energies favour large dipoles more than r²SCAN's do, so it probably exaggerates differences between layers. The slab's free faces can set its gap. The melt's height is fixed by an assumed volume for each oxide, which the added thickness mostly repeats.", "note": "This is one small glass. Its step scatters from glass to glass by 0.6 to 1.2 V, depending on the layer, so only the mean of many is a prediction. A state's shares are as the DFT code divides it among the atoms, and another division would give other shares.", "zero_of_the_shifts": "The blank only adds HfO₂ to HfO₂, which should shift nothing, yet its vacuum step lies 0.26 ± 0.05 V from that of the stack with no layer, for an unknown cause. So the zero of these shifts is unsure by about that much, and those from the blank were mostly more negative than the measured ones.", "threshold_shift_of_all_cells_V": {"mean": -2.41, "standard_error": 0.131, "cells": 118, "mean_from_the_stack_with_no_layer": -2.133}, "r2SCAN": {"vacuum_step_hafnia_less_silica_eV": 1.274, "slab_gap_eV": 2.751, "highest_filled_state_shares": {"O": 0.91, "Si": 0.01, "Hf": 0.05, "Cs": 0.03}, "lowest_empty_state_shares": {"O": 0.68, "Si": 0.28, "Hf": 0.0, "Cs": 0.04}, "threshold_shift_V": -2.918, "largest_force_left_eV_per_angstrom": 0.088, "dopants": {"Cs": {"effective_coordination_number": 5.72, "oxygen_bond_angstrom": 3.106, "share_of_its_oxygens_on_Si": 0.77, "share_of_its_oxygens_on_Hf": 0.29}}, "Si_O_Si_bridges": 44, "oxygens_on_one_Si": 8, "O_O_bonds": 0}, "structure_from_the_learned_potentials": {"cell_angstrom": [10.5, 10.5, 31.0], "elements": "O O O O O O Si Si Si O O O Si O Si Si Si Si O O O O O Si O O O Si O O Si O O O Si O O O Si O O Si O O O O O Si Si O Si O O O O O Si O O Si O Si O Si Si Si O O Si O O O O Hf Hf O Hf Hf O O Hf O O O Hf O O O O O O O Hf O Hf O O O O O Hf Hf O O O Hf Hf Hf O Hf O Hf O O O Hf O Hf O O O O O Hf O O O O O Hf O O Hf O Hf O O O Hf O O Hf Hf O O Cs O Cs Cs Cs O Cs Cs Cs Cs O", "tags": "110011000000110100011000011101011011011011000001000010111000010101010111122221121222212121222121212221222112111121121212212111122212111111112212111111111111", "positions_angstrom": [[1.915, 8.992, 12.329], [3.584, 7.749, 10.668], [2.245, 6.961, 6.202], [9.739, 0.756, 5.415], [3.796, 2.042, 11.15], [5.58, 0.069, 10.84], [4.377, 3.445, 6.983], [8.325, 4.834, 6.764], [2.793, 5.748, 7.13], [3.972, 4.904, 6.351], [1.731, 2.239, 9.054], [9.006, 8.667, 5.743], [3.901, 1.55, 17.968], [5.201, 0.53, 17.987], [6.05, 4.673, 8.992], [9.44, 4.326, 13.224], [5.438, 9.182, 6.82], [8.047, 7.608, 6.54], [8.058, 1.578, 7.186], [6.191, 2.337, 12.031], [5.517, 4.996, 12.4], [2.16, 9.079, 7.953], [0.265, 2.458, 6.992], [9.608, 6.411, 8.775], [4.755, 3.789, 8.544], [6.877, 4.041, 10.228], [3.431, 6.698, 12.994], [0.762, 9.953, 11.607], [3.973, 8.956, 6.144], [7.932, 4.019, 12.657], [6.451, 1.424, 7.064], [3.216, 4.091, 13.496], [1.241, 6.662, 11.486], [10.213, 9.863, 7.622], [10.402, 5.816, 11.647], [9.433, 6.138, 10.352], [1.187, 9.284, 5.545], [5.568, 6.13, 9.569], [5.004, 1.202, 11.957], [9.506, 5.06, 7.876], [9.567, 6.023, 13.055], [2.54, 7.561, 11.934], [5.422, 9.258, 8.463], [1.712, 4.614, 7.602], [3.032, 2.526, 6.87], [6.487, 8.022, 6.413], [5.645, 2.652, 6.352], [3.977, 6.369, 9.895], [9.346, 2.083, 6.326], [3.34, 6.514, 8.443], [2.411, 8.58, 6.417], [6.914, 4.845, 7.611], [9.739, 3.491, 14.497], [8.411, 7.38, 8.149], [0.456, 9.388, 10.084], [1.551, 0.849, 11.22], [2.638, 1.433, 10.18], [0.404, 7.352, 8.546], [8.251, 6.157, 5.827], [1.647, 2.975, 7.624], [6.047, 0.08, 6.26], [3.833, 5.109, 12.516], [5.942, 1.275, 8.597], [6.56, 3.888, 11.849], [10.173, 9.781, 6.002], [5.072, 0.095, 9.316], [8.738, 3.546, 5.842], [3.488, 0.39, 9.261], [0.667, 8.96, 8.566], [3.476, 5.167, 10.872], [9.941, 10.2, 12.403], [4.812, 0.505, 13.324], [5.678, 5.878, 18.164], [2.017, 4.458, 24.052], [9.014, 4.452, 24.058], [0.265, 0.316, 23.761], [0.27, 7.041, 25.154], [7.063, 8.208, 21.444], [5.512, 9.508, 21.883], [7.268, 5.567, 23.774], [8.989, 0.27, 20.374], [7.268, 0.318, 23.767], [5.519, 5.898, 25.585], [0.249, 3.038, 23.57], [3.766, 1.788, 25.153], [1.948, 9.528, 21.86], [2.015, 0.648, 25.571], [3.744, 4.625, 20.111], [5.514, 3.086, 25.538], [9.003, 9.198, 21.872], [2.025, 8.341, 25.517], [3.784, 8.29, 23.565], [0.261, 1.79, 25.153], [2.969, 7.198, 19.723], [3.775, 7.043, 25.153], [0.479, 4.197, 19.921], [9.021, 8.339, 25.531], [9.076, 5.22, 17.98], [2.021, 5.902, 25.577], [2.009, 3.088, 25.52], [5.52, 9.703, 24.049], [0.391, 8.226, 21.486], [9.017, 0.643, 25.578], [3.77, 0.318, 23.759], [5.525, 8.34, 25.528], [7.274, 2.827, 21.457], [5.57, 0.366, 20.024], [5.52, 4.452, 24.061], [2.016, 6.963, 22.019], [3.854, 3.007, 21.383], [2.015, 4.175, 21.986], [5.683, 5.492, 19.996], [5.512, 0.643, 25.576], [2.421, 0.801, 18.106], [5.332, 7.067, 21.262], [7.264, 1.789, 25.16], [0.213, 9.521, 19.896], [9.016, 9.702, 24.051], [5.581, 4.198, 21.93], [9.023, 5.896, 25.582], [3.774, 3.039, 23.572], [2.107, 1.75, 21.326], [3.772, 5.565, 23.768], [1.865, 0.287, 19.954], [9.025, 1.56, 21.866], [0.03, 1.507, 19.798], [9.061, 4.14, 21.841], [9.008, 3.086, 25.536], [7.262, 3.036, 23.575], [2.018, 9.707, 24.045], [7.432, 1.479, 19.83], [0.266, 5.564, 23.768], [3.646, 8.233, 21.325], [3.733, 9.852, 20.066], [0.289, 2.836, 21.417], [7.682, 6.671, 20.347], [4.15, 2.034, 19.571], [7.255, 9.493, 19.896], [1.948, 5.657, 20.497], [0.047, 6.676, 20.317], [0.264, 8.289, 23.568], [7.272, 7.043, 25.16], [9.087, 5.249, 19.841], [7.274, 8.288, 23.57], [5.525, 1.696, 21.597], [7.67, 7.697, 17.38], [10.46, 4.184, 11.858], [6.893, 3.326, 17.127], [3.524, 5.497, 16.318], [2.409, 1.527, 14.396], [7.237, 4.124, 19.904], [9.184, 1.856, 10.198], [0.448, 3.131, 17.176], [7.992, 1.0, 14.078], [7.049, 7.973, 11.726], [3.86, 2.691, 16.883]]}, "structure_after_r2SCAN": {"cell_angstrom": [10.5, 10.5, 31.0], "elements": "O O O O O O Si Si Si O O O Si O Si Si Si Si O O O O O Si O O O Si O O Si O O O Si O O O Si O O Si O O O O O Si Si O Si O O O O O Si O O Si O Si O Si Si Si O O Si O O O O Hf Hf O Hf Hf O O Hf O O O Hf O O O O O O O Hf O Hf O O O O O Hf Hf O O O Hf Hf Hf O Hf O Hf O O O Hf O Hf O O O O O Hf O O O O O Hf O O Hf O Hf O O O Hf O O Hf Hf O O Cs O Cs Cs Cs O Cs Cs Cs Cs O", "tags": "110011000000110100011000011101011011011011000001000010111000010101010111122221121222212121222121212221222112111121121212212111122212111111112212111111111111", "positions_angstrom": [[1.937, 9.003, 12.318], [3.618, 7.783, 10.645], [2.245, 6.961, 6.202], [9.739, 0.756, 5.415], [3.825, 2.056, 11.125], [5.584, 0.08, 10.852], [4.377, 3.445, 6.983], [8.325, 4.834, 6.764], [2.793, 5.748, 7.13], [3.972, 4.904, 6.351], [1.731, 2.239, 9.054], [9.006, 8.667, 5.743], [3.612, 2.114, 18.018], [4.906, 1.092, 18.02], [6.05, 4.673, 8.992], [9.471, 4.346, 13.181], [5.438, 9.182, 6.82], [8.047, 7.608, 6.54], [8.058, 1.578, 7.186], [6.207, 2.34, 12.072], [5.527, 5.003, 12.392], [2.16, 9.079, 7.953], [0.265, 2.458, 6.992], [9.608, 6.411, 8.775], [4.755, 3.789, 8.544], [6.857, 4.017, 10.218], [3.459, 6.713, 12.956], [0.782, 9.963, 11.611], [3.973, 8.956, 6.144], [7.966, 4.079, 12.585], [6.451, 1.424, 7.064], [3.158, 4.068, 13.372], [1.27, 6.687, 11.436], [10.213, 9.863, 7.622], [10.44, 5.835, 11.628], [9.442, 6.151, 10.349], [1.187, 9.284, 5.545], [5.596, 6.151, 9.534], [5.001, 1.219, 11.978], [9.506, 5.06, 7.876], [9.626, 6.04, 13.043], [2.566, 7.58, 11.909], [5.422, 9.258, 8.463], [1.712, 4.614, 7.602], [3.032, 2.526, 6.87], [6.487, 8.022, 6.413], [5.645, 2.652, 6.352], [4.012, 6.399, 9.882], [9.346, 2.083, 6.326], [3.34, 6.514, 8.443], [2.411, 8.58, 6.417], [6.914, 4.845, 7.611], [9.738, 3.484, 14.437], [8.411, 7.38, 8.149], [0.479, 9.402, 10.078], [1.562, 0.86, 11.221], [2.649, 1.446, 10.189], [0.404, 7.352, 8.546], [8.251, 6.157, 5.827], [1.647, 2.975, 7.624], [6.047, 0.08, 6.26], [3.84, 5.118, 12.488], [5.942, 1.275, 8.597], [6.566, 3.89, 11.848], [10.173, 9.781, 6.002], [5.072, 0.097, 9.329], [8.738, 3.546, 5.842], [3.486, 0.389, 9.264], [0.667, 8.96, 8.566], [3.514, 5.192, 10.834], [9.946, 10.197, 12.387], [4.773, 0.514, 13.334], [5.39, 6.443, 18.217], [1.714, 5.049, 24.076], [8.711, 5.043, 24.082], [-0.038, 0.907, 23.784], [-0.032, 7.632, 25.177], [6.768, 8.797, 21.473], [5.218, 10.1, 21.896], [6.966, 6.158, 23.797], [8.69, 0.866, 20.411], [6.966, 0.909, 23.791], [5.217, 6.489, 25.608], [-0.053, 3.629, 23.593], [3.464, 2.379, 25.177], [1.638, 10.128, 21.872], [1.712, 1.239, 25.594], [3.447, 5.218, 20.143], [5.211, 3.677, 25.561], [8.701, 9.798, 21.891], [1.723, 8.932, 25.54], [3.482, 8.881, 23.588], [-0.041, 2.381, 25.176], [2.666, 7.784, 19.735], [3.472, 7.634, 25.176], [0.179, 4.788, 19.929], [8.718, 8.93, 25.554], [8.78, 5.842, 17.975], [1.718, 6.492, 25.6], [1.706, 3.679, 25.543], [5.218, 10.294, 24.072], [0.082, 8.822, 21.514], [8.714, 1.234, 25.602], [3.467, 0.909, 23.782], [5.222, 8.931, 25.552], [6.976, 3.416, 21.488], [5.274, 0.945, 20.078], [5.217, 5.043, 24.084], [1.723, 7.568, 22.038], [3.548, 3.599, 21.412], [1.7, 4.77, 22.003], [5.408, 6.075, 20.067], [5.209, 1.234, 25.6], [2.13, 1.367, 18.13], [5.034, 7.664, 21.288], [6.962, 2.38, 25.184], [-0.084, 10.104, 19.913], [8.713, 10.293, 24.075], [5.296, 4.795, 21.937], [8.721, 6.487, 25.606], [3.472, 3.63, 23.595], [1.81, 2.351, 21.345], [3.47, 6.156, 23.792], [1.566, 0.871, 20.0], [8.731, 2.152, 21.896], [-0.269, 2.099, 19.825], [8.764, 4.736, 21.846], [8.705, 3.677, 25.56], [6.96, 3.627, 23.599], [1.716, 10.298, 24.068], [7.128, 2.063, 19.869], [-0.036, 6.155, 23.791], [3.347, 8.822, 21.349], [3.43, 10.438, 20.098], [-0.013, 3.434, 21.444], [7.377, 7.247, 20.385], [3.86, 2.62, 19.599], [6.954, 10.069, 19.915], [1.637, 6.255, 20.535], [-0.271, 7.261, 20.369], [-0.038, 8.88, 23.591], [6.97, 7.634, 25.183], [8.79, 5.838, 19.845], [6.972, 8.878, 23.594], [5.218, 2.29, 21.632], [7.295, 8.312, 17.461], [10.493, 4.206, 11.818], [6.581, 3.891, 17.153], [3.144, 6.162, 16.735], [2.402, 1.691, 14.618], [6.955, 4.701, 19.915], [9.165, 1.82, 10.284], [0.265, 3.681, 17.24], [8.008, 1.067, 14.322], [7.019, 7.983, 11.958], [3.579, 3.247, 16.917]]}, "run_times": ["melt and quench of 2 cells with the learned potential PET-MAD, 64 runs (156 atoms): 2,062 to 5,764 s each on 4 vCPUs (AMD EPYC, Intel Xeon).", "r²SCAN relaxation, 125 runs (156 atoms): 145 to 1,074 s each on 16 vCPUs (AMD EPYC, Intel Xeon).", "HSE06 single point, 4 runs (156 atoms): 440 to 993 s each on 16 vCPUs (AMD EPYC, Intel Xeon)."]}